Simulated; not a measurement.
{"formula": "BaSi7N10", "space_group": "Pc", "property": "pair of antisites", "of": {"defect": "Ba and Si on each other's sites", "ends_as": "another defect, in which an exchanged atom lies far from the site that it was given", "charge": 0}, "method": {"name": "r²SCAN supercell, relaxed in a fixed cell", "program": "dft", "known_error": "It wasn't checked against measurement; in our tests larger cells changed it by up to 0.52 eV, and may change it by more where the two atoms aren't neighbours or leave their sites."}, "notes": ["Two nearby atoms of unlike elements, from among Ba and Si, were exchanged in a supercell of 72 atoms that repeats every 9.6 Å, and all atoms were relaxed in the fixed cell.", "Only the neutral defect was calculated, though in a crystal with a gap a charged one may cost less.", "An element's sites are numbered in the order in which the structure lists them.", "The remaining notes are on the crystal's structure and ground state.", "The gap in r²SCAN is typically 20 to 30% too narrow, by our tests."], "caution": "Some of these results are doubtful; see the notes after them.", "values": {"energy_to_exchange_two_nearby_atoms_eV": 10.35}, "structure": {"cell": {"a": 6.873, "b": 6.718, "c": 9.626, "beta": 106.22}, "sites": [["Ba", "2a", 0.0003, 0.0947, 0.0009], ["Si", "2a", 0.1103, 0.3759, 0.3648], ["Si", "2a", 0.2932, 0.3655, 0.6798], ["Si", "2a", 0.4202, 0.0269, 0.3442], ["Si", "2a", 0.476, 0.3713, 0.9851], ["Si", "2a", 0.603, 0.0276, 0.6563], ["Si", "2a", 0.6635, 0.3814, 0.2888], ["Si", "2a", 0.8508, 0.3939, 0.5996], ["N", "2a", 0.0718, 0.3885, 0.5407], ["N", "2a", 0.2154, 0.159, 0.3417], ["N", "2a", 0.2559, 0.4156, 0.8487], ["N", "2a", 0.3913, 0.1324, 0.6963], ["N", "2a", 0.4616, 0.4629, 0.1487], ["N", "2a", 0.5137, 0.1171, 0.0003], ["N", "2a", 0.6379, 0.1307, 0.307], ["N", "2a", 0.6744, 0.4996, 0.9486], ["N", "2a", 0.8009, 0.1678, 0.6546], ["N", "2a", 0.881, 0.4223, 0.2352]], "relaxed_in": "r²SCAN", "starting_structure": "a calculated one from the Materials Project"}, "ground_state": {"method": "r²SCAN", "program": "dft", "energy_above_hull_meV_per_atom": 0, "magnetic_order": "none"}, "notes_on_the_results": {"notes": ["The cheapest pair is Ba–Si3 (3.76 Å), whose exchange takes 10.35 eV.", "The exchanged Si ends 1.8 Å and the exchanged Ba ends 1.1 Å from the site that it was given, so the energy is that of what the swap turns into, and not of a plain pair of antisites. The distances that shorten by 0.4 Å or more, to under 3.6 Å, are 1 N–Si from 3.23 to 1.60 Å, 1 Ba–Si from 3.76 to 3.10 Å, 1 Ba–N from 3.52 to 2.76 Å, 1 N–Si from 2.88 to 1.76 Å, 1 N–Si from 3.20 to 1.76 Å, 1 Ba–N from 3.63 to 2.79 Å and 20 more, which may include new bonds. In all, 1 Si, 1 Ba and 1 N move by 1.0 to 1.8 Å.", "The crystal's gap in r²SCAN is 4.48 eV, and the swap leaves 2.0 empty states in it, about 2.9 eV above the valence band, and 2.0 empty states in it, about 3.8 eV above the valence band. Its filled levels lie up to about 0.2 eV above the valence band.", "One Ba lies 5.9 Å away, about as far as the supercell reaches, yet its bond to one N, which is 5.5 Å from the defect, goes from 3.23 to 3.08 Å. So the distortion may be that of the defect and its copies together, and a lone one's may differ. A learned potential (PET-OMat) gave DFT its first guesses, and looked for other minima only for other pairs. Also relaxed: Ba–Si3 (3.70 Å), 0.26 eV higher; Ba–Si3 (3.93 Å), 0.43 eV higher; Ba–Si5 (4.08 Å), 1.24 eV higher; Ba–Si5 (3.56 Å), 1.30 eV higher; Ba–Si1 (3.86 Å), 2.50 eV higher; Ba–Si2 (4.27 Å), 5.72 eV higher; Ba–Si4 (3.80 Å), 5.98 eV higher. Further pairs were relaxed only with that potential, which puts Ba–Si1 (3.58 Å), Ba–Si1 (3.94 Å), Ba–Si7 (3.78 Å) and 5 more higher, though it can misrank them, but can't rule out Ba–Si7 (3.64 Å) and Ba–Si5 (3.69 Å)."]}, "run_times": {"this_property": ["The learned potential PET-OMat, relaxations of a supercell with an antisite pair (72 atoms, 18 defect positions): 2.8 min on 16 vCPUs (AMD EPYC).", "r²SCAN relaxation in a fixed cell, 10 runs (72 atoms, 9 k-points): from 30 s (10 steps) to 3.7 min (spin-polarised, 22 steps) on 16 vCPUs (Intel Xeon), summing to 11 min.", "r²SCAN single point, 18 runs: from 10 s (36 atoms, 36 k-points) to 51 s (72 atoms, 9 k-points, spin-polarised) on 16 vCPUs (Intel Xeon), summing to 9.3 min.", "r²SCAN single point (36 atoms, 18 k-points): 21 s on 4 vCPUs (Intel Xeon).", "Together these used 6.2 vCPU-hours.", "Its runs, timed or not, include those on the perfect crystal."]}}